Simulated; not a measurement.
{"series": "Knocking Hf, kicked with one shared ligand, off a rearranged form of bare monoclinic HfO₂(001), along the normal, after a modification (O replaced by 2 F)", "what_changes": "the coverage, and with it the site", "about": "These values are gathered from the members' own records, and the series may have further members that aren't given here. A pair of members is compared in the methods that have both. The methods disagree on it if two put it in opposite orders, each by more than any stated margin, and it's otherwise too close to tell if one is within that margin. Signs are counted likewise. A percentage is null where the mean size is within the margin. Agreement between methods doesn't show that they're right.", "quantities": [{"quantity": "the least kick that takes it off, in eV", "methods_and_checks": ["Molecular dynamics in r²SCAN in VASP, on few k-points, with each threshold found to within 3%. Where surfaces are compared, each has one site, chosen for its few bonds to the host, and beside a foreign atom if any is. It needn't be the easiest site. A group's atoms all get the same velocity, and the threshold for a recoil of just one of them could be quite different. A sample was searched again in other functionals. Three thresholds in r²SCAN were checked against electron-beam damage. A threshold's largest part is the energy to free an atom, which was checked by 24 elements' cohesive energies, without zero-point or spin–orbit terms. In r²SCAN those are a mean of 0.36 eV (6%) off, and the differences between elements 0.51 eV (25%), of which 94% have the right sign. The three thresholds meet the marks that were set beforehand, and those differences miss theirs, of 20%. Neither check has a surface of this sort, so it's unchecked."], "members": [{"member": "1 in the cell, or 0.9 per nm²: HfF from atom 85, with 6 bonds to Hf and O", "note": "HfFO₂ leaves. After a weaker kick it comes back while moving fast sideways, and might then bounce off. Its own record lists doubts.", "r²SCAN": 18.6}, {"member": "3 in the cell, or 2.8 per nm²: HfF from atom 82, with 7 bonds to F, Hf and O", "note": "HfF₃ leaves. Its own record lists doubts.", "r²SCAN": 35.0}, {"member": "12 in the cell, or 11.4 per nm²: HfF from atom 37, with 7 bonds to F, Hf and O", "note": "HfF₄ leaves. Its own record lists doubts.", "r²SCAN": 19.8}]}, {"quantity": "the frozen removal energy, in eV", "methods_and_checks": ["In VASP, on few k-points. The energy to take the kicked atoms far away with every atom frozen, theirs and the slab's, as single points on the r²SCAN structure. The slab and the free atoms are each neutral, and each the lowest that a few starting spins led to. The other methods start from r²SCAN's electronic states, and only rVV10 has long-range dispersion. Nothing relaxes, so it's more than a desorption energy. It can't be measured."], "members": [{"member": "1 in the cell, or 0.9 per nm²: HfF from atom 85, with 6 bonds to Hf and O", "note": "Its own record lists doubts.", "r²SCAN": 22.39, "r²SCAN+rVV10": 22.77, "PBEsol": 22.39, "RPBE": 19.86, "HSE06": 22.27}, {"member": "3 in the cell, or 2.8 per nm²: HfF from atom 82, with 7 bonds to F, Hf and O", "note": "Its own record lists doubts.", "r²SCAN": 21.83, "r²SCAN+rVV10": 22.24, "PBEsol": 21.39, "RPBE": 18.77, "HSE06": 21.87}, {"member": "12 in the cell, or 11.4 per nm²: HfF from atom 37, with 7 bonds to F, Hf and O", "note": "Its own record lists doubts.", "r²SCAN": 22.33, "r²SCAN+rVV10": 22.74, "PBEsol": 21.77, "RPBE": 19.24, "HSE06": 22.44}], "agreement": {"margin": 0.1, "all methods": {"on_each_member's_sign": {"agree": 3, "disagree": 0}, "on_each_pair's_order": {"agree": 2, "disagree": 1}}, "r²SCAN+rVV10 against r²SCAN": {"on_each_member's_sign": {"agree": 3, "disagree": 0}, "on_each_pair's_order": {"agree": 2, "disagree": 0, "too_close_to_tell": 1}, "mean_difference": 0.4, "mean_absolute_difference_as_percent_of_the_mean_size": 1.8, "mean_absolute_difference_in_changes_between_members_as_percent_of_their_mean_size": 5.4}, "PBEsol against r²SCAN": {"on_each_member's_sign": {"agree": 3, "disagree": 0}, "on_each_pair's_order": {"agree": 2, "disagree": 0, "too_close_to_tell": 1}, "mean_difference": -0.333, "mean_absolute_difference_as_percent_of_the_mean_size": 1.5, "mean_absolute_difference_in_changes_between_members_as_percent_of_their_mean_size": 100.0}, "RPBE against r²SCAN": {"on_each_member's_sign": {"agree": 3, "disagree": 0}, "on_each_pair's_order": {"agree": 2, "disagree": 0, "too_close_to_tell": 1}, "mean_difference": -2.89, "mean_absolute_difference_as_percent_of_the_mean_size": 13.0, "mean_absolute_difference_in_changes_between_members_as_percent_of_their_mean_size": 100.0}, "HSE06 against r²SCAN": {"on_each_member's_sign": {"agree": 3, "disagree": 0}, "on_each_pair's_order": {"agree": 2, "disagree": 0, "too_close_to_tell": 1}, "mean_difference": 0.01, "mean_absolute_difference_as_percent_of_the_mean_size": 0.4, "mean_absolute_difference_in_changes_between_members_as_percent_of_their_mean_size": 41.1}}}]}